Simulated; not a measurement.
{"conductor": "RuAl (CsCl type)", "boundary": "Σ31 (651)[-111] symmetric tilt boundary", "disorientation_deg": 17.9, "series": ["The resistance of grain boundaries in RuAl (CsCl type): symmetric tilt about [-111]", "The resistance of the Σ31 (651)[-111] symmetric tilt boundary in cubic conductors"], "method": "Landauer transmission at zero bias between two semi-infinite perfect crystals, from plane-wave PAW DFT in our DFT code, in r²SCAN, PBEsol and LAK (the meta-GGA of Lebeda, Aschebrock and Kümmel), all on one structure. The junction's potential comes from a slab of 290 atoms, with about 15 Å or more of each crystal, k-points that span 57 Å or more, Fermi–Dirac occupations at 300 K and no search for lower electronic states. Each crystal's potential comes from a bulk run of its own. The plane waves fade out smoothly around 450 eV in r²SCAN, 360 eV in PBEsol and 570 eV in LAK. The conductance per area, G, is averaged over the electrons' energies at 300 K, with the atoms at rest, and is summed over 290 inequivalent k-points in r²SCAN, which the program refined. With G₁ and G₂ the perfect crystals' ballistic conductances, the specific resistance is 1/G − (1/G₁ + 1/G₂)/2, a formula that takes the arriving electrons' directions to be randomised. 1 fΩ m² is 10⁻¹⁵ Ω m². In r²SCAN, PBEsol and LAK we left out the program's second self-consistent run, at 300 K and on refined k-points.", "structure_found_by": "The clean boundary is flat, ordered and at 0 K. 1,341 trials on interatomic potentials, ranked by the learned potential PET-MAD, proposed its forms, at the crystal's own composition. r²SCAN relaxed the best in a periodic bicrystal, whose boundaries are about 13 Å apart, and this is the lowest that ended soundly, or the simplest that ties with it. It was then set between two perfect crystals at r²SCAN's lattice, which were held at the offset of that bicrystal's grains, and r²SCAN relaxed the 25 Å between them again, in a slab with about 7 Å or more of each.", "tests": "On 15 ordered grain boundaries in 11 conductors, 25 Å of each crystal in the slab changed the resistance by at most 0.5%. Relaxing a region about 10 Å thicker around each of those boundaries changed its resistance by at most 2%. As a second code, SIESTA with TBtrans repeated 200 of our smaller ordered boundaries in PBEsol, on the same structures and by the same formula. Of those, 95 had a guest, and 183 were drawn at random. It gave no result on 2 more. Our DFT code's whole resistance differed from SIESTA's by a median 1.3%, and by at most 20%.", "lab_check": "We found no usable measurement of the resistance of a boundary or fault in such a compound. On elemental metals' clean boundaries this method missed its lab check, as in earlier studies, since real polycrystals resisted up to several times as much.", "results": {"r²SCAN": {"specific_resistance_fOhm_m2": 0.585, "conductance_per_fOhm_m2": 0.7592, "perfect_crystal's_ballistic_conductance_per_fOhm_m2": 1.37, "percent_of_channels_reflected": 44.4, "program's_estimate_of_the_k_sum's_error_in_the_conductance_percent": 0.7}, "PBEsol": {"specific_resistance_fOhm_m2": 0.564, "conductance_per_fOhm_m2": 0.7728, "perfect_crystal's_ballistic_conductance_per_fOhm_m2": 1.37, "percent_of_channels_reflected": 43.5, "program's_estimate_of_the_k_sum's_error_in_the_conductance_percent": 0.7}, "LAK": {"specific_resistance_fOhm_m2": 0.613, "conductance_per_fOhm_m2": 0.7419, "perfect_crystal's_ballistic_conductance_per_fOhm_m2": 1.36, "percent_of_channels_reflected": 45.5, "program's_estimate_of_the_k_sum's_error_in_the_conductance_percent": 0.7}}, "range_across_methods_as_percent_of_their_mean": 8.4, "resistivity_that_one_such_boundary_across_a_line_every_10_nm_would_add_uOhm_cm": {"r²SCAN": 5.85, "PBEsol": 5.64, "LAK": 6.13}, "copper_calculated_likewise": {"boundary": "Σ5 (210)[001] symmetric tilt boundary", "specific_resistance_fOhm_m2": {"r²SCAN": 0.142, "PBEsol": 0.14, "LAK": 0.146}, "this_boundary's_over_that": {"r²SCAN": 4.1, "PBEsol": 4.0, "LAK": 4.2}}, "the_boundary": {"about": "In r²SCAN, for the clean boundary in the periodic bicrystal. A bond joins unlike atoms within 3.23 Å. An atom is disturbed if its neighbours lie, as a root mean square, over a tenth of the shortest bond from their places in either grain.", "lattice_constants_A": [2.983, 2.983, 2.983], "energy_J_m2": 1.579, "excess_volume_A3_per_A2": 0.26, "repeat's_area_A2": 70.1, "the_boundary's_plane_is": "no mirror or glide plane", "disturbed_atoms_per_nm2": 28.5, "net_bonds_missing_per_nm2": 8.6, "shortest_distances_A": {"bicrystal": {"Al–Al": 2.55, "Al–Ru": 2.38, "Ru–Ru": 2.36}, "bulk": {"Al–Al": 2.98, "Al–Ru": 2.58, "Ru–Ru": 2.98}}}, "its_electrons": {"method": "r²SCAN", "percent_reflected_at_0.15_eV_below_the_Fermi_level_at_it_and_0.15_eV_above": [44, 44, 45]}, "structure": {"repeat_in_the_plane_A": [[5.1668, 0.0, 0.0], [1.7223, 13.561, 0.0]], "lower_crystal": {"fills_the_heights_below_A": 0.308, "vectors_A": [[-5.1668, 0.0, 0.0], [-1.7223, -13.561, 0.0], [1.7223, 2.406, 0.3788]], "atoms_A": [["Ru", 3.315, 3.474, 3.907], ["Al", 4.177, 4.349, 6.18]]}, "atoms_between_A": [["Al", 4.171, 8.938, 0.495], ["Ru", 1.59, 8.941, 0.493], ["Al", 5.899, 11.35, 0.876], ["Ru", 3.316, 11.351, 0.874], ["Al", 0.737, 0.2, 1.261], ["Ru", 3.319, 0.199, 1.259], ["Al", 2.463, 2.606, 1.644], ["Ru", 5.046, 2.602, 1.641], ["Al", 4.175, 5.002, 2.014], ["Ru", 1.593, 5.001, 2.018], ["Al", 5.893, 7.402, 2.389], ["Ru", 3.312, 7.403, 2.393], ["Al", 2.441, 9.814, 2.758], ["Ru", 5.026, 9.812, 2.758], ["Al", 4.176, 12.237, 3.148], ["Ru", 1.589, 12.236, 3.143], ["Al", 4.186, 1.088, 3.542], ["Ru", 1.598, 1.09, 3.54], ["Al", 0.74, 3.484, 3.931], ["Ru", 3.32, 3.484, 3.931], ["Al", 2.434, 5.864, 4.294], ["Ru", 5.02, 5.868, 4.294], ["Al", 4.16, 8.274, 4.662], ["Ru", 1.58, 8.269, 4.652], ["Al", 5.873, 10.689, 5.001], ["Ru", 3.295, 10.698, 5.009], ["Al", 2.459, 13.129, 5.408], ["Ru", 5.038, 13.135, 5.422], ["Al", 2.485, 1.98, 5.842], ["Ru", 5.057, 1.976, 5.842], ["Al", 4.187, 4.345, 6.238], ["Ru", 1.599, 4.341, 6.245], ["Ru", 3.285, 6.713, 6.561], ["Al", 5.86, 6.713, 6.556], ["Al", 2.445, 9.155, 6.885], ["Ru", 5.034, 9.147, 6.901], ["Ru", 1.553, 11.586, 7.225], ["Al", 4.147, 11.587, 7.249], ["Ru", 1.608, 0.472, 7.688], ["Al", 4.201, 0.476, 7.725], ["Ru", 3.369, 2.842, 8.198], ["Al", 0.784, 2.828, 8.218], ["Ru", 5.049, 5.171, 8.568], ["Al", 2.45, 5.163, 8.579], ["Al", 4.148, 7.577, 8.758], ["Ru", 1.579, 7.579, 8.768], ["Ru", 3.322, 10.044, 9.098], ["Al", 5.92, 10.078, 9.117], ["Al", 2.409, 12.456, 9.362], ["Ru", 4.988, 12.507, 9.526], ["Al", 2.482, 1.346, 10.022], ["Ru", 5.092, 1.313, 10.166], ["Al", 4.226, 3.646, 10.692], ["Ru", 1.651, 3.619, 10.702], ["Ru", 3.396, 6.057, 10.796], ["Al", 0.815, 6.039, 10.816], ["Al", 2.468, 8.49, 10.878], ["Ru", 5.068, 8.474, 10.903], ["Al", 4.298, 10.934, 11.259], ["Ru", 1.713, 11.099, 11.368], ["Al", 5.527, 13.393, 11.753], ["Ru", 2.964, 13.242, 11.782], ["Al", 5.957, 9.454, 12.909], ["Ru", 1.779, 7.129, 12.941], ["Al", 2.654, 4.665, 12.96], ["Al", 4.373, 7.065, 12.957], ["Ru", 5.222, 4.665, 12.965], ["Ru", 3.372, 9.466, 12.964], ["Ru", 3.569, 2.113, 13.021], ["Al", 0.986, 2.263, 13.133], ["Ru", 3.676, 13.407, 14.016], ["Al", 6.246, 13.389, 14.19], ["Ru", 1.961, 11.034, 14.446], ["Al", 4.542, 11.046, 14.575], ["Ru", 5.197, 8.535, 14.965], ["Al", 2.602, 8.465, 15.039], ["Al", 0.917, 6.09, 15.089], ["Ru", 3.507, 6.087, 15.119], ["Al", 4.401, 3.703, 15.253], ["Ru", 1.824, 3.705, 15.267], ["Ru", 0.234, 1.408, 15.791], ["Al", 2.819, 1.416, 15.809], ["Ru", 5.323, 12.55, 16.359], ["Al", 2.74, 12.531, 16.355], ["Al", 6.169, 10.124, 16.732], ["Ru", 3.568, 10.107, 16.761], ["Al", 4.34, 7.625, 17.124], ["Ru", 1.763, 7.626, 17.143], ["Ru", 5.259, 5.231, 17.347], ["Al", 2.662, 5.22, 17.36], ["Ru", 3.616, 2.889, 17.701], ["Al", 1.037, 2.894, 17.727], ["Al", 4.488, 0.524, 18.161], ["Ru", 1.89, 0.512, 18.151], ["Ru", 1.851, 11.645, 18.602], ["Al", 4.434, 11.641, 18.612], ["Ru", 5.28, 9.204, 18.968], ["Al", 2.694, 9.212, 18.985], ["Al", 0.925, 6.763, 19.352], ["Ru", 3.521, 6.773, 19.337], ["Al", 4.43, 4.395, 19.664], ["Ru", 1.846, 4.391, 19.668], ["Al", 2.736, 2.014, 20.036], ["Ru", 5.313, 2.021, 20.053], ["Al", 2.733, 13.182, 20.445], ["Ru", 5.311, 13.178, 20.453], ["Al", 6.143, 10.749, 20.85], ["Ru", 3.563, 10.753, 20.86], ["Al", 4.415, 8.331, 21.22], ["Ru", 1.833, 8.331, 21.227], ["Al", 2.685, 5.92, 21.603], ["Ru", 5.27, 5.922, 21.601], ["Al", 0.989, 3.532, 21.965], ["Ru", 3.569, 3.529, 21.956], ["Al", 4.443, 1.134, 22.342], ["Ru", 1.856, 1.134, 22.338], ["Al", 4.441, 12.289, 22.728], ["Ru", 1.856, 12.286, 22.724], ["Al", 2.704, 9.868, 23.117], ["Ru", 5.289, 9.87, 23.114], ["Al", 0.983, 7.46, 23.493], ["Ru", 3.569, 7.459, 23.491], ["Al", 4.428, 5.053, 23.869], ["Ru", 1.847, 5.053, 23.871], ["Al", 2.716, 2.654, 24.239], ["Ru", 5.299, 2.651, 24.244], ["Al", 0.995, 0.249, 24.619], ["Ru", 3.577, 0.249, 24.624], ["Al", 6.159, 11.401, 25.001], ["Ru", 3.576, 11.404, 25.003]], "upper_crystal": {"fills_the_heights_above_A": 25.195, "vectors_A": [[5.1668, 0.0, 0.0], [1.7223, 13.561, 0.0], [-1.7223, -2.406, 0.3788]], "atoms_A": [["Ru", 3.574, 10.087, 16.671], ["Al", 2.712, 9.212, 18.944]]}}, "run_times": ["r²SCAN relaxation between two leads, in our DFT code (202 atoms): 282 s on 32 vCPUs (AMD EPYC).", "r²SCAN transmission in our DFT code (290 atoms): 455 s on one H100.", "PBEsol transmission in our DFT code (290 atoms): 6,083 s on 32 vCPUs (AMD EPYC).", "LAK transmission in our DFT code (290 atoms): 513 s on one H100."]}